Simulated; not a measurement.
{"formula": "MoGe2", "space_group": "I4/mmm", "property": "Seebeck coefficient against doping and temperature", "of": {"carriers": "electrons"}, "method": {"name": "Boltzmann equation at a constant relaxation time, on HSE06's bands with spin–orbit coupling, as our own script fitted them to its levels and r²SCAN's", "program": "The DFT code and BoltzTraP2 26.3.1", "known_error": "In our tests on five undoped semimetals at 300 K, it had the wrong sign in two, and missed the measured coefficients by 8 to 79 μV/K, while it gave another, Fe₂VAl, a false gap of about 1 eV. In later tests with the DFT code on ScAs and WSi₂, whose bands overlap by over 1 eV, it had the right signs, and missed their small coefficients by up to 7 μV/K. Our only test on a doped crystal whose bands overlap by over 0.1 eV in r²SCAN was Cu₃SbSe₄, which is really a semiconductor, and there it missed measured coefficients by up to 370 μV/K."}, "notes": ["Each mass is that of one parabolic band with as many electrons and the same conductivity or Seebeck coefficient. Those are of the electrons alone, and count the undoped crystal's own among them.", "The values without an axis are for grains of all orientations side by side.", "While one sign of carrier conducts, the coefficient depends on how the relaxation time changes with energy, and not on its length. The second set of values has scattering in proportion to the density of states, which in doped crystals missed measurements by more, nearly always falling short, and sometimes had the wrong sign. Among undoped semimetals it had the measured sign in CoSi, NbP, NbAs, TaAs and ScAs, but on r²SCAN's bands not in Fe₂VAl.", "Doping only moves the Fermi level in the static crystal's bands, which is crude at 10²¹ per cm³. Phonon drag and polarons are left out, and whether the crystal can be so doped or so heated isn't calculated.", "The remaining notes are on the crystal's structure and ground state.", "A real form can lie above another if it is made at high pressure or temperature. DFT can also misrank two forms, as r²SCAN puts rutile above anatase, and hcp Co above bcc."], "caution": "Some of these results are doubtful; see the notes after them.", "structure": {"cell": {"a": 3.319, "c": 8.192}, "sites": [["Mo", "2a", 0, 0, 0], ["Ge", "4e", 0, 0, 0.3384]], "relaxed_in": "r²SCAN", "starting_structure": "a calculated one from the Materials Project"}, "values": {"net_doping_per_cm3": [1e+18, 1e+19, 1e+20, 1e+21], "seebeck_coefficient_microvolt_per_K": {"300 K": [2, 2, 0, -30], "600 K": [-4, -4, -8, -51], "900 K": [-15, -16, -21, -65]}, "seebeck_coefficient_with_scattering_by_density_of_states_microvolt_per_K": {"300 K": [12, 13, 15, 27], "600 K": [20, 21, 23, 19], "900 K": [18, 18, 20, 11]}, "seebeck_coefficient_by_axis_microvolt_per_K": {"a": {"300 K": [13, 13, 13, 2], "600 K": [23, 23, 22, -4], "900 K": [29, 29, 27, -12]}, "c": {"300 K": [-16, -16, -18, -49], "600 K": [-46, -46, -50, -80], "900 K": [-81, -82, -85, -101]}}, "conductivity_over_relaxation_time_1e18_per_ohm_m_s": {"300 K": [76, 76, 75, 93], "600 K": [78, 78, 78, 99], "900 K": [83, 83, 84, 110]}, "conductivity_over_relaxation_time_by_axis_1e18_per_ohm_m_s": {"a": {"300 K": [69, 69, 66, 52], "600 K": [71, 71, 68, 58], "900 K": [74, 74, 72, 65]}, "c": {"300 K": [88, 88, 93, 170], "600 K": [92, 92, 98, 180], "900 K": [100, 100, 110, 190]}}, "undoped_seebeck_coefficient_microvolt_per_K": {"300 K": 2, "600 K": -4, "900 K": -15}, "undoped_seebeck_coefficient_with_scattering_by_density_of_states_microvolt_per_K": {"300 K": 12, "600 K": 20, "900 K": 18}, "undoped_seebeck_coefficient_by_axis_microvolt_per_K": {"a": {"300 K": 13, "600 K": 23, "900 K": 29}, "c": {"300 K": -16, "600 K": -46, "900 K": -81}}, "undoped_conductivity_over_relaxation_time_1e18_per_ohm_m_s": {"300 K": 76, "600 K": 78, "900 K": 83}, "undoped_conductivity_over_relaxation_time_by_axis_1e18_per_ohm_m_s": {"a": {"300 K": 69, "600 K": 71, "900 K": 74}, "c": {"300 K": 88, "600 K": 91, "900 K": 100}}, "undoped_carriers_of_each_sign_per_cm3": {"300 K": 4.7e+20, "600 K": 5e+20, "900 K": 5.5e+20}, "fermi_level_above_the_conduction_band_bottom_eV": {"300 K": [0.44, 0.44, 0.46, 0.61], "600 K": [0.43, 0.43, 0.45, 0.6], "900 K": [0.42, 0.42, 0.44, 0.58]}, "conductivity_mass_in_electron_masses": {"300 K": [0.38, 0.38, 0.39, 0.43], "600 K": [0.38, 0.38, 0.39, 0.42], "900 K": [0.38, 0.38, 0.39, 0.41]}, "seebeck_mass_in_electron_masses": {"300 K": [0.45, 0.46, 0.52, 1.8], "600 K": [0.63, 0.64, 0.71, 1.7], "900 K": [0.84, 0.85, 0.91, 1.6]}, "highest_power_factor_over_relaxation_time_1e10_W_per_m_K2_s": {"300 K": 8.3, "600 K": 25, "900 K": 45}, "doping_at_that_power_factor_per_cm3": {"300 K": 1e+21, "600 K": 1e+21, "900 K": 1e+21}, "seebeck_coefficient_at_that_power_factor_microvolt_per_K": {"300 K": -30, "600 K": -51, "900 K": -65}, "overlap_of_these_bands_eV": 0.77}, "ground_state": {"method": "r²SCAN", "program": "dft", "energy_above_hull_meV_per_atom": 47, "magnetic_order": "none"}, "notes_on_the_results": {"notes": ["The bands are r²SCAN's, corrected by a fit to HSE06's own levels at 68 k-points. Near the edges the fit misses a point that is left out of it by about 5 meV, on average.", "The bands have an overlap of 0.77 eV, against an overlap of 0.81 eV in r²SCAN with spin–orbit coupling. A narrow gap or an overlap can change much with the method, and these results with it.", "Within 0.3 eV of their bottom, the conduction bands have minima at a point near k = (0.03, 0.03, 1) (one valley). Here k is in the reciprocal axes of the conventional cell. Valleys with a barrier of under 15 meV between them count as one.", "BoltzTraP2 interpolated the bands from 695 k-points that symmetry leaves distinct, and misses further points in and around the overlap by about 2 meV.", "If the real crystal has a gap, even HSE06 may leave it too narrow or closed, since the structure was relaxed without one, which can move the bonds that set it.", "The undoped crystal's own electrons and holes change the coefficient by 10 μV/K or more up to 10²¹ per cm³ at 300 K, up to 10²¹ at 600 K and up to 10²¹ at 900 K, and the second set's often at heavier doping and lower temperature too. Those values, of which some even have their sign reversed, hang on the overlap, and on giving electrons and holes the same relaxation time.", "The undoped values hang on the overlap, and the coefficient above all on the assumption that electrons and holes have the same relaxation time. At 600 and 900 K the two sets disagree even in its sign, so the bands alone don't settle it.", "The highest power factor is sought among the dopings of 10¹⁷ to 10²¹ per cm³ that give the coefficient the carriers' own sign, and leave the Fermi level within 0.5 eV of the overlap. At 300, 600 and 900 K it is still rising at one of those limits. At 300, 600 and 900 K its coefficient is under 100 μV/K in size, so the carriers' own conduction of heat would leave a poor thermoelectric.", "The remaining notes are on the crystal's structure and ground state.", "The crystal lies 47 meV per atom above another structure of this formula, a measured one (COD 1528384) in space group Pnma."]}, "run_times": {"this_property": ["r²SCAN+SOC single point with band energies, 8 runs (3 atoms, 1,125 k-points): from 7 s (bands at 13 k-points) to 17 s (bands at 144 k-points) on 4 vCPUs (AMD EPYC), summing to 87 s.", "r²SCAN+SOC single point with band energies (3 atoms, 1,125 k-points, bands at 256 k-points): 7 s on 16 vCPUs (AMD EPYC).", "Gaussian-process model of a hybrid's correction to the bands, 3 runs: 1 to 2 s each on 4 vCPUs (AMD EPYC), summing to 5 s.", "HSE06+SOC single point with band energies, 2 runs (3 atoms, 147 k-points, light settings): 15 min (bands at 20 k-points) and 22 min (bands at 28 k-points) on 16 vCPUs (AMD EPYC).", "BoltzTraP2, band interpolation and Boltzmann transport (3 atoms, 7 bands, 695 irreducible k-points): 69 s on 4 vCPUs (AMD EPYC).", "BoltzTraP2, band interpolation and search for valleys (3 atoms, 7 bands, 695 irreducible k-points): 55 s on 4 vCPUs (AMD EPYC).", "Together these used 10 vCPU-hours."]}}